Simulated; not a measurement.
{"material": "amorphous Ta₄₆Ti₃₁Pb₂₃ oxide", "nominal_atomic_percent": {"O": 66.67, "Pb": 7.67, "Ta": 15.33, "Ti": 10.33}, "how_its_cells_were_made": "The learned potential PET-MAD-S 1.6 cooled 6 melts of about 102 atoms (starting temperature 4000 to 4400 K) at 89 to 97 K/ps, with its pressure corrected to DFT's, to 45% of their starting temperature, and then to 300 K in a few ps. VASP, in r²SCAN+rVV10 without spin, then relaxed each glass's atoms and volume at 0 K. Springs kept the hot anions from pairing. So fast a quench leaves more disorder than a real glass has, and the composition may really crystallise or unmix.", "cell": "Number 2 of 6. One cell's values scatter about the glass's.", "atoms_in_the_cell": {"O": 69, "Pb": 7, "Ta": 16, "Ti": 11}, "structure": {"method": "A learned potential's quench, last relaxed in r²SCAN+rVV10 by our DFT code.", "cubic_cell_side_angstrom": 11.368, "positions_angstrom": {"O": [[1.83, 3.32, 10.06], [6.99, 1.67, 1.58], [5.44, 10.8, 0.87], [8.05, 9.75, 3.33], [9.29, 9.82, 5.46], [5.65, 1.42, 10.09], [2.65, 3.6, 1.69], [4.99, 6.54, 4.91], [6.35, 8.47, 5.03], [8.57, 4.77, 2.79], [4.67, 9.85, 3.49], [2.84, 7.89, 3.77], [8.33, 4.13, 11.19], [8.27, 10.62, 0.71], [1.18, 5.32, 8.33], [2.82, 9.73, 1.54], [4.87, 7.38, 1.99], [7.79, 1.83, 8.28], [7.23, 7.71, 0.92], [2.61, 1.87, 8.04], [10.5, 2.18, 9.76], [0.9, 2.99, 3.47], [5.11, 3.37, 4.58], [3.04, 4.09, 6.36], [5.55, 5.77, 10.62], [10.45, 4.6, 9.82], [9.37, 3.75, 7.72], [3.16, 1.08, 0.84], [9.81, 6.48, 7.91], [6.82, 10.49, 7.21], [7.03, 4.22, 8.87], [0.26, 8.06, 4.52], [1.67, 1.42, 5.64], [5.57, 5.04, 6.71], [8.28, 1.63, 10.68], [4.69, 1.23, 3.13], [0.16, 4.5, 0.88], [11.1, 5.55, 5.81], [0.41, 1.83, 0.83], [9.81, 3.51, 4.89], [3.82, 8.93, 6.27], [11.03, 10.52, 3.43], [2.09, 0.4, 3.16], [9.12, 9.74, 8.61], [2.38, 5.26, 4.06], [11.2, 5.64, 3.32], [7.94, 5.61, 5.63], [8.33, 7.68, 9.67], [3.6, 7.83, 11.31], [5.74, 8.64, 10.03], [0.51, 3.3, 7.04], [6.08, 7.04, 8.05], [7.8, 8.24, 6.89], [2.01, 10.46, 8.15], [3.97, 4.38, 8.85], [4.39, 11.31, 8.15], [1.91, 6.54, 1.58], [9.9, 8.52, 1.95], [2.7, 8.09, 8.81], [6.96, 0.36, 4.8], [5.65, 1.8, 6.79], [9.1, 7.25, 4.13], [1.67, 10.23, 5.76], [6.96, 10.73, 9.66], [10.7, 1.04, 5.04], [0.16, 8.54, 7.43], [4.06, 0.27, 5.51], [11.18, 7.82, 10.2], [2.12, 6.91, 6.33]], "Pb": [[3.52, 10.0, 10.07], [1.78, 6.57, 10.28], [4.08, 3.0, 10.95], [8.65, 0.74, 3.19], [9.64, 6.05, 0.19], [7.57, 3.24, 6.39], [6.88, 3.97, 1.52]], "Ta": [[2.06, 8.66, 7.17], [10.08, 8.91, 3.91], [7.31, 8.95, 8.75], [2.29, 3.76, 8.05], [6.59, 6.82, 6.17], [2.83, 0.33, 6.99], [0.14, 2.7, 5.25], [8.79, 3.12, 9.56], [9.46, 5.4, 4.26], [10.17, 8.17, 8.69], [6.2, 0.71, 8.29], [7.0, 0.53, 0.03], [1.83, 1.87, 1.95], [4.12, 11.06, 2.16], [1.35, 4.94, 2.35], [5.49, 7.41, 0.09]], "Ti": [[0.9, 11.3, 4.56], [4.36, 8.42, 4.63], [4.26, 4.77, 5.23], [5.65, 5.26, 8.69], [1.12, 6.47, 4.94], [0.18, 3.19, 10.78], [7.49, 9.91, 5.53], [5.32, 1.36, 4.88], [8.23, 9.07, 1.64], [3.14, 7.96, 1.91], [10.74, 4.97, 7.76]]}}, "density": {"method": "The volume that VASP's r²SCAN+rVV10 gave after the learned potential's quench.", "known_error": "It was 4% from the measured density (root mean square) in 45 oxide glasses and dense films.", "g_per_cm3": 6.75}, "thermal_conductivity": {"method": "Calculated by the harmonic theory of Allen and Feldman, in r²SCAN+rVV10 without spin, by our plane-wave PAW DFT code. That relaxed the cell's atoms again at its volume, to 0.003 eV/Å, and found its force constants by perturbation theory, at 500 eV and Γ. They were interpolated to 4×4×4 wavevectors, with the long-ranged forces of the Born charges. A mode's diffusivity sums its couplings to the others by the heat flux, and we gave that sum's delta function a Gaussian's standard deviation of 1 meV, which is four spacings of the lower half of the modes. The modes have Bose–Einstein statistics, and the structure is frozen at every temperature. Anharmonicity, the long free paths of sound waves, any electrons' heat and a film's interfaces are left out.", "known_error": "It usually reads low, and it failed its check on films. For about 55 bulk oxide glasses at room temperature, it gave a median 0.8 of the measured value, and 0.65 to 1.1 for eight in ten. About a quarter of those were measured as diffusivities, which we multiplied by our own heat capacities. For 19 oxide and nitride films the median was 0.8 too, but that range was 0.5 to 1.6, and it predicted the changes between one laboratory's films no better than assuming none. In–Zn and In–Ga–Zn oxides read 0.45 to 0.75, and no oxide of Hf or Zr could be checked. Other temperatures are nearly unchecked, and the cold values can be much lower still, as Si₃N₄'s was at 100 K.", "at_300_k_w_per_m_k": 0.655, "along_x_y_and_z_at_300_k_w_per_m_k": [0.605, 0.706, 0.653], "by_temperature_w_per_m_k": {"100 K": 0.315, "150 K": 0.441, "200 K": 0.535, "250 K": 0.605, "300 K": 0.655, "400 K": 0.719, "500 K": 0.756, "600 K": 0.778}}, "dielectric_response": {"method": "Perturbation theory in r²SCAN+rVV10 by our DFT code, on a shifted 2×2×2 mesh, with the ions' part from the harmonic modes at Γ. One soft mode can dominate that part in a cell.", "known_error": "These weren't themselves checked against measurements. In 356 oxide cells both constants were a median 2% above those of a method in VASP, whose static constant erred by about 25% against measured oxides. That one was 1.6 to 1.8 times too high for five of nine films with much La or Zr, and only 0.4 to 0.6 of the four highest measured constants, those of Nb₂O₅, SrTa₂O₆, LaLuO₃ and a bismuth borate.", "electronic_dielectric_constant": 4.66, "static_dielectric_constant": 25.0, "mean_born_charges_e": {"O": -2.57, "Pb": 3.28, "Ta": 6.28, "Ti": 4.87}}, "run_times": ["r²SCAN+rVV10 relaxation, perturbation theory with a field and Allen–Feldman sums in our DFT code (103 atoms): 663 s on 16 vCPUs (AMD EPYC)."]}